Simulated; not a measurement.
{"formula": "Mn2RuSi", "space_group": "F-43m", "property": "surface energy and work function", "of": {"face": "(1 1 0)", "termination": "Mn2RuSi, with Mn2RuSi at 2.07 Å beneath it as cut"}, "method": {"name": "r²SCAN on a slab", "program": "dft", "known_error": "In our r²SCAN tests on four faces of Fe and Ni, work functions were 0.25 to 1.0 eV too low, and Fe's mean surface energy matched measurement; other magnets' are untested."}, "notes": ["The slab was started in the crystal's magnetic order, and no other was tried at the face.", "The surface stress is rough: in our test on one face of a metal, it went from 0.8 to 1.9 N/m with the mesh and the thickness.", "The moments are sizes, for each element's outermost atoms, however deep those lie. Each is within a sphere whose radius is about 0.4 of its atom's shortest bond, so a change in that bond at the face changes the value by that alone.", "The cut breaks 24.5 Mn–Ru (2.56 to 2.96 Å), 24.5 Mn–Si (2.55 to 2.97 Å), 8.2 Mn–Mn (2.51 Å) and 8.2 Ru–Si (2.54 Å) bonds per nm², for the two new faces together.", "The slab is bare and stoichiometric. A learned potential (PET-OMat) chose its cut and starting positions, from which r²SCAN relaxed it. A reconstruction may have been missed, and no other thickness was tried.", "The remaining notes are on the crystal's structure and ground state.", "r²SCAN can give a metal moments that are too large, or that the real one lacks, and can choose the wrong order.", "r²SCAN's large moments on Mn made several metals' volumes over 5% too large in our tests."], "caution": "The crystal's structure or ground state is in some doubt; see the notes after the results.", "values": {"surface_energy_J_per_m2": 1.77, "work_function_eV": 4.46, "tensile_surface_stress_averaged_over_directions_N_per_m": 1.5, "outer_atoms_move_out_from_slab_middle_A": {"Mn": {"least": 0.1, "greatest": 0.21}, "Si": 0.01, "Ru": -0.15}, "moment_within_spheres_of_topmost_atoms_μB": {"Mn": 3.78}, "their_moment_within_spheres_in_the_crystal_μB": {"Mn": {"least": 2.94, "greatest": 3.38}}}, "structure": {"cell": {"a": 5.879}, "sites": [["Mn", "4a", 0, 0, 0], ["Mn", "4c", 0.25, 0.25, 0.25], ["Ru", "4b", 0.5, 0.5, 0.5], ["Si", "4d", 0.75, 0.75, 0.75]], "relaxed_in": "r²SCAN", "starting_structure": "a calculated one from the Materials Project", "slab": {"atoms": 40, "thickness_A": 10.4, "surface_cell": {"a": 7.18, "b": 7.24, "gamma": 70.7}}}, "ground_state": {"method": "r²SCAN", "program": "dft", "energy_above_hull_meV_per_atom": 58, "magnetic_order": "antiferromagnetic"}, "notes_on_the_results": {"notes": ["The remaining notes are on the crystal's structure and ground state.", "In its magnetic order, a distortion strains the crystal by up to 0.6% and shifts atoms by up to 0.05 Å, which is averaged out in the structure that is given."]}, "run_times": {"this_property": ["The learned potential PET-OMat, first guess at the structure, which DFT may not use (8 atoms): 8 s on 4 vCPUs (Intel Xeon).", "The learned potential PET-OMat, screening and relaxations of candidate slabs, 3 runs (at most 96 atoms): from 19 s (1 face) to 49 s (7 faces) on 16 vCPUs (Intel Xeon), summing to 90 s.", "r²SCAN relaxation in a fixed cell, 4 runs (spin-polarised, cell with vacuum): from 55 s (16 atoms, 81 k-points, 7 steps) to 4.6 min (32 atoms, 54 k-points, 8 steps) on 16 vCPUs (AMD EPYC), summing to 9.8 min.", "r²SCAN single point, 8 runs (spin-polarised): from 39 s (8 atoms, 2,048 k-points) to 3.9 min (40 atoms, 64 k-points, cell with vacuum) on 16 vCPUs (AMD EPYC), summing to 15 min.", "Together these used 7.1 vCPU-hours.", "These runs were for 4 cuts of its faces together."]}}